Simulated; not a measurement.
{"formula": "GeWO4", "space_group": "C2/c", "property": "spin–orbit splittings at the band edges", "method": {"name": "r²SCAN with spin–orbit coupling", "program": "dft", "known_error": "In our tests on 11 semiconductors with no atom heavier than tellurium, r²SCAN's split-off energies were typically 5% under the measured ones (in Carrier and Wei, arXiv:cond-mat/0403409), while its gaps are usually too narrow, and its spin splittings have had only one test against measurement (Sakano et al., arXiv:1205.3005)."}, "notes": ["The bands, and so the gap, were made self-consistent with spin–orbit coupling, with no atom moved.", "The crystal has an inversion, which with time reversal keeps every level twofold, so no band's spins are split.", "Coordinates of k are in the reciprocal axes of the conventional cell.", "The remaining notes are on the crystal's structure and ground state.", "In our tests on oxides, the gap in r²SCAN with a U missed measured ones by 0.5 eV on average, and was about as often too wide as too narrow."], "values": {"r²SCAN_gap_without_the_coupling_eV": 1.86, "r²SCAN_gap_with_the_coupling_eV": 1.83, "valence_top_at": "zone-boundary point k = (1, 0, 0)", "conduction_bottom_at": "zone-boundary point k = (0.5, 0.5, −0.5)", "valence_spin_splitting_meV": 0, "valence_spin_splitting_coefficient_α_eV_Å": 0, "conduction_spin_splitting_meV": 0, "conduction_spin_splitting_coefficient_α_eV_Å": 0}, "structure": {"cell": {"a": 11.305, "b": 5.8, "c": 5.032, "beta": 112.15}, "sites": [["Ge", "4c", 0.25, 0.25, 0], ["W", "4e", 0, 0.1855, 0.25], ["O", "8f", 0.0994, 0.0929, 0.6368], ["O", "8f", 0.1183, 0.3739, 0.2176]], "relaxed_in": "r²SCAN+U (U = 3 eV on W)", "starting_structure": "a calculated one from the Open Quantum Materials Database"}, "ground_state": {"method": "r²SCAN+U", "program": "dft", "energy_above_hull_meV_per_atom": 239, "magnetic_order": "none"}, "notes_on_the_results": {"notes": ["Without the coupling, neither edge is a threefold level that lies clear of the other bands, so no split-off energy is given.", "The remaining notes are on the crystal's structure and ground state.", "Another structure of this formula, one from the Materials Project in space group Pnna, lies 159 meV per atom below the crystal."]}, "run_times": {"this_property": ["r²SCAN single point, 2 runs (12 atoms): 6 s (60 k-points) and 21 s (256 k-points) on 4 vCPUs (AMD EPYC).", "r²SCAN single point with band energies (12 atoms, 60 k-points, bands at 112 k-points): 11 s on 16 vCPUs (AMD EPYC).", "r²SCAN single point with band energies, 2 runs (12 atoms, 60 k-points): 8 s (bands at 17 k-points) and 12 s (bands at 38 k-points) on 4 vCPUs (AMD EPYC).", "r²SCAN+SOC single point with band energies (12 atoms, 60 k-points, with a search for the band edges over many further k-points): 11 s on 16 vCPUs (AMD EPYC).", "Together these used 9.0 vCPU-minutes."]}}